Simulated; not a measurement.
{"layers_of": "NO", "formula": "NO", "series": "Only the coverage changes.", "face": "NiSi(010)", "about": "Part of a network of reactions for the thermal atomic layer deposition of NiSi on itself. The slab was cut from the crystal at rev-vdW-DF2's lattice (a = 5.156, b = 3.364, c = 5.600 Å), and is 6.7 Å thick, with its lowest 40% of atoms held and Ni and Si outermost. In rev-vdW-DF2 its surface energy is 16% above that of the lowest face that was tried, (111), at chemical potentials midway between those of the film's equilibria with its two neighbouring solids. In rev-vdW-DF2's tests of this slab with Cl, CO and an adatom, a finer k-mesh than the energies' moved an energy of adsorption by up to 0.01 eV (0.9%), a wider cell (where the site was the same) by 0.05 eV (3.9%), and more held layers by 0.03 eV (2.3%), where the percentages are of those energies' mean size. Large adsorbates in the wide cell also shift the top atoms sideways, by up to 0.5 Å, which those tests don't cover. ", "method": "Plane-wave PAW DFT in our DFT code. rev-vdW-DF2 made the structures and vibrations, from starts that learned potentials proposed, and r²SCAN+rVV10, optB88-vdW and RPBE are single points on those structures. optB88-vdW is close kin to rev-vdW-DF2, so their agreement shows little. RPBE has no dispersion, so it binds large fragments too weakly, to the slab and to each other. A star marks what is adsorbed. Energies are electronic, with no zero-point energy unless they say so. PET-MAD ran with D3 dispersion. The slab is Ni40Si40, with its lowest 32 atoms held, in a cell of 1.16 nm² by 22.5 Å, with a dipole correction. Its k-mesh is 2×2 shifted for structures and 3×3 shifted for energies, which are extrapolated from a Gaussian smearing of 0.2 eV. Each energy had a search for lower electronic states. rev-vdW-DF2's also tested for a magnet, and the other methods have spin only where it found one. Each layer is the lowest that was found with every copy whole and touching the slab, and with no atom of the slab over about 1.8 Å from its site. It has to repeat with the cell, so an order that doesn't fit is missed. Copies may not come within bonding distance, of about 1.25 single bonds, except by metal, Si or B atoms, or as bare P. Nothing here tests a layer against breaking up, or against a compound of the film.", "known_errors": ["Against 9 binding energies of H, O and small molecules on Ru, Rh and Ir, derived from measurements, the mean absolute error was 0.33 eV (29% of the mean size) in rev-vdW-DF2, 0.49 (43%) in r²SCAN+rVV10, 0.33 (29%) in optB88-vdW and 0.29 (25%) in RPBE. In rev-vdW-DF2, all of them were too strong. RPBE's error is mostly that of NH₃ and two alkanes, which it binds too weakly or not at all. In rev-vdW-DF2, 7 differences between them of over 0.2 eV (0.61 on average) were 25% off, and 100% had the right sign. So rev-vdW-DF2 missed our pass mark (0.2 eV and 25%, with differences under 50% off and 85% right in sign). Trends between faces are barely tested. No measured case had a halogen, a precursor or a large ligand, or was on Mo or a compound.", "Against the 7 densest layers seen in vacuum on Ru and Rh, the mean absolute error was 0.10 of a layer (17% of the mean size) in rev-vdW-DF2, 0.14 (23%) in r²SCAN+rVV10, 0.10 (17%) in optB88-vdW and 0.08 (14%) in RPBE. Ours end where one more molecule binds by under 30 kT, partly at assumed temperatures, and Cl's and Br's were 56% and 31% too dense in rev-vdW-DF2, though slow sticking may limit the measured ones. Against 2 measured falls of binding with coverage on Ru, the mean absolute error was 0.18 eV (41% of the mean size) in rev-vdW-DF2, 0.15 (34%) in r²SCAN+rVV10, 0.18 (40%) in optB88-vdW and 0.07 (16%) in RPBE. So rev-vdW-DF2 met our pass mark (20% in the layers, and 0.2 eV and 50% in the falls). No measured case was of a large ligand, or on Mo or a compound.", "For 42 random fragments and faces, a search twice as long from another seed differed by 0.010 eV a copy on average over 216 counts (4% of their mean change with coverage), and 0.24 at worst, where no atom of the slab had moved by over 0.8 Å. Where one had, it was 0.037 eV a copy on average over 69 counts (11% of their mean change with coverage), and 0.23 at worst.", "In 54 random cases with no spin in the narrower cells, VASP's r²SCAN+rVV10 gave the changes in a copy's mean energy with coverage within 0.011 eV of this program's on average (2.4% of their mean size), and 0.05 eV at worst."], "search": "At each count the learned potential PET-MAD began 64 to 96 relaxations, of ordered and random arrangements and of changes to the lowest. Another learned potential also ranked the lowest, with short anneals. DFT relaxed up to 4 of each count, and a lower one may exist.", "reaction": "NO(g) → NO*", "how_to_read": "A further copy's energy is the mean for those added since the row before. Structures have z from the clean slab's highest atom. Only the last listed copy vibrates, with everything else still, and it needn't be a typical one.", "clean_face_in_rev-vdW-DF2": {"sides_Å": [[11.2, 0.0], [-5.6, 10.31]], "repeats_of_its_smallest_cell": 4, "work_function_eV": 5.01, "highest_atoms_Å": "Si 0.46 4.22 -1.63; Si 6.07 4.22 -1.63; Si 0.46 9.38 -1.63; Si 6.07 9.37 -1.63; Si 2.33 1.64 -1.63; Si 7.93 1.64 -1.63; Si 2.33 6.80 -1.62; Si -3.27 6.80 -1.63; Ni 4.52 2.54 -1.64; Ni -1.08 2.54 -1.64; Ni 4.52 7.70 -1.64; Ni -1.08 7.70 -1.64; Ni 3.88 5.13 -1.64; Ni -1.72 5.12 -1.64; Ni 3.88 10.28 -1.64; Ni -1.72 10.28 -1.65; Si 5.20 0.91 -0.01; Si -0.39 0.91 -0.01; Si 5.21 6.07 -0.01; Si -0.39 6.07 -0.01; Si 3.19 3.49 0.00; Si 8.79 3.49 0.00; Si 3.19 8.65 0.00; Si -2.41 8.65 0.00; Ni 1.06 2.65 -0.09; Ni 6.66 2.65 -0.09; Ni 1.06 7.81 -0.09; Ni 6.66 7.81 -0.09; Ni 1.74 0.07 -0.09; Ni 7.34 0.07 -0.09; Ni 1.74 5.23 -0.09; Ni 7.34 5.23 -0.09"}, "layers": [{"copies": 1, "per_nm²": 0.9, "each_further_copy_eV": {"rev-vdW-DF2": -2.61, "r²SCAN+rVV10": -2.78, "optB88-vdW": -2.62, "RPBE": -1.84, "range": "0.94 eV, 38% of their mean size (0.17 eV without RPBE)", "signs": "agree"}, "in_rev-vdW-DF2": {"copies_by_their_bonds": {"N to 1 Ni and 1 Si; O to 1 Si": 1}, "bonds_to_the_slab_Å": {"N–Ni": "1.91", "N–Si": "1.74", "O–Si": "1.70"}, "mean_bader_charge_e": -1.86, "work_function_eV": 5.23, "largest_move_of_a_slab_atom_Å": 0.21, "the_last_copy's_wavenumbers_cm-1": "190 272 387 523 553 833", "structure_Å": "N 5.13 7.36 1.06; O 4.00 8.16 1.39"}}, {"copies": 4, "per_nm²": 3.5, "each_further_copy_eV": {"rev-vdW-DF2": -2.66, "r²SCAN+rVV10": -2.85, "optB88-vdW": -2.68, "RPBE": -1.9, "range": "0.95 eV, 38% of their mean size (0.19 eV without RPBE)", "signs": "agree"}, "mean_of_all_copies_eV": {"rev-vdW-DF2": -2.65, "r²SCAN+rVV10": -2.83, "optB88-vdW": -2.66, "RPBE": -1.89}, "in_rev-vdW-DF2": {"copies_by_their_bonds": {"N to 1 Ni and 1 Si; O to 1 Si": 3, "N to 1 Ni and 2 Si; O to 1 Si": 1}, "bonds_to_the_slab_Å": {"N–Ni": "1.90 to 2.00", "N–Si": "1.73 to 2.13", "O–Si": "1.70 to 1.71"}, "to_the_nearest_other_copy_Å": "3.59 to 4.52", "mean_bader_charge_e": -1.85, "work_function_eV": 5.72, "largest_move_of_a_slab_atom_Å": 0.21, "the_last_copy_is_bonded": "N to 1 Ni and 1 Si; O to 1 Si", "the_last_copy's_wavenumbers_cm-1": "191 288 390 532 559 841", "structure_Å": "N 4.66 2.77 0.81; O 4.29 1.46 1.44; N -0.49 7.39 1.06; O -1.63 8.20 1.35; N 5.09 7.40 1.04; O 3.97 8.21 1.36; N -0.49 2.26 1.04; O -1.64 3.04 1.36"}}, {"copies": 5, "per_nm²": 4.3, "each_further_copy_eV": {"rev-vdW-DF2": -1.88, "r²SCAN+rVV10": -2.04, "optB88-vdW": -1.92, "RPBE": -0.94, "range": "1.10 eV, 65% of their mean size (0.16 eV without RPBE)", "signs": "agree"}, "mean_of_all_copies_eV": {"rev-vdW-DF2": -2.5, "r²SCAN+rVV10": -2.67, "optB88-vdW": -2.52, "RPBE": -1.7}, "in_rev-vdW-DF2": {"copies_by_their_bonds": {"N to 1 Ni and 1 Si; O to 1 Si": 2, "N to 1 Ni and 2 Si; O to 1 Si": 1, "N to 2 Ni and 1 Si; O to 1 Si": 1, "N to 2 Ni and 2 Si; O to 1 Si": 1}, "bonds_to_the_slab_Å": {"N–Ni": "1.86 to 2.19", "N–Si": "1.72 to 2.35", "O–Si": "1.68 to 1.70"}, "to_the_nearest_other_copy_Å": "2.85 to 3.17", "mean_bader_charge_e": -1.89, "work_function_eV": 5.9, "largest_move_of_a_slab_atom_Å": 0.48, "the_last_copy_is_bonded": "N to 2 Ni and 2 Si; O to 1 Si", "the_last_copy's_wavenumbers_cm-1": "198 220 383 628 691 887", "structure_Å": "N -2.02 10.21 1.05; O -1.71 8.81 1.53; N 8.96 -0.33 0.51; O 9.96 0.38 1.29; N -2.33 4.86 1.05; O -1.20 5.69 1.32; N 3.62 5.94 1.04; O 3.52 7.28 1.64; N 5.05 2.27 0.50; O 4.11 3.07 1.25"}}, {"copies": 6, "per_nm²": 5.2, "each_further_copy_eV": {"rev-vdW-DF2": -1.68, "r²SCAN+rVV10": -1.62, "optB88-vdW": -1.64, "RPBE": -1.17, "range": "0.51 eV, 33% of their mean size (0.06 eV without RPBE)", "signs": "agree"}, "mean_of_all_copies_eV": {"rev-vdW-DF2": -2.36, "r²SCAN+rVV10": -2.5, "optB88-vdW": -2.37, "RPBE": -1.61}, "in_rev-vdW-DF2": {"copies_by_their_bonds": {"N to 1 Ni and 1 Si; O to 1 Si": 2, "N to 1 Ni and 2 Si; O to 1 Si": 1, "N to 2 Ni and 1 Si; O to 1 Si": 1, "N to 1 Ni": 1, "N to 2 Ni and 2 Si; O to 1 Si": 1}, "bonds_to_the_slab_Å": {"N–Ni": "1.71 to 2.19", "N–Si": "1.72 to 2.35", "O–Si": "1.69 to 1.70"}, "to_the_nearest_other_copy_Å": "2.84 to 3.13", "mean_bader_charge_e": -1.6, "work_function_eV": 5.66, "largest_move_of_a_slab_atom_Å": 0.49, "the_last_copy_is_bonded": "N to 2 Ni and 2 Si; O to 1 Si", "the_last_copy's_wavenumbers_cm-1": "196 219 385 626 692 890", "structure_Å": "N -2.01 10.22 1.08; O -1.71 8.80 1.49; N 8.96 -0.34 0.51; O 9.97 0.36 1.28; N -2.36 4.86 1.08; O -1.23 5.70 1.31; N 6.43 8.12 1.83; O 6.60 8.30 2.96; N 3.59 5.95 1.07; O 3.50 7.29 1.65; N 5.04 2.28 0.50; O 4.10 3.07 1.25"}}, {"copies": 8, "per_nm²": 6.9, "each_further_copy_eV": {"rev-vdW-DF2": -1.48, "r²SCAN+rVV10": -1.41, "optB88-vdW": -1.46, "RPBE": -1.01, "range": "0.47 eV, 35% of their mean size (0.07 eV without RPBE)", "signs": "agree"}, "mean_of_all_copies_eV": {"rev-vdW-DF2": -2.14, "r²SCAN+rVV10": -2.22, "optB88-vdW": -2.14, "RPBE": -1.46}, "in_rev-vdW-DF2": {"copies_by_their_bonds": {"N to 1 Ni and 1 Si; O to 1 Si": 4, "N to 1 Ni": 3, "N to 1 Ni and 2 Si; O to 1 Si": 1}, "bonds_to_the_slab_Å": {"N–Ni": "1.71 to 2.03", "N–Si": "1.73 to 2.09", "O–Si": "1.69 to 1.70"}, "to_the_nearest_other_copy_Å": "2.70 to 3.23", "mean_bader_charge_e": -1.23, "work_function_eV": 5.42, "largest_move_of_a_slab_atom_Å": 0.49, "the_last_copy_is_bonded": "N to 1 Ni and 1 Si; O to 1 Si", "the_last_copy's_wavenumbers_cm-1": "215 265 409 601 648 846", "structure_Å": "N -2.07 10.31 1.01; O -1.79 8.90 1.50; N 1.05 2.84 1.87; O 1.31 2.69 2.99; N 8.81 -0.36 0.87; O 9.98 0.40 1.29; N 0.79 8.12 1.74; O 0.96 8.22 2.87; N -2.38 4.80 1.13; O -1.22 5.63 1.32; N 6.46 8.10 1.83; O 6.67 8.21 2.96; N 3.63 5.92 1.07; O 3.57 7.26 1.64; N 5.18 2.30 0.90; O 4.08 3.15 1.27"}}, {"copies": 10, "per_nm²": 8.7, "mean_of_all_copies_eV": {"rev-vdW-DF2": -1.91, "r²SCAN+rVV10": -1.97, "optB88-vdW": -1.91, "RPBE": -1.23}, "in_rev-vdW-DF2": {"copies_by_their_bonds": {"N to 1 Ni": 4, "N to 1 Ni and 1 Si; O to 1 Si": 3, "N to 2 Ni and 2 Si; O to 1 Si": 1, "N to 1 Ni and 2 Si; O to 1 Si": 1, "N to 1 Ni and 1 Si": 1}, "bonds_to_the_slab_Å": {"N–Ni": "1.69 to 2.07", "N–Si": "1.75 to 2.37", "O–Si": "1.69"}, "to_the_nearest_other_copy_Å": "2.52 to 2.97", "mean_bader_charge_e": -1.08, "work_function_eV": 5.46, "largest_move_of_a_slab_atom_Å": 0.86, "the_last_copy_is_bonded": "N to 1 Ni", "the_last_copy's_wavenumbers_cm-1": "60 120 314 350 409 1766", "structure_Å": "N 5.11 2.36 0.17; O 4.13 3.01 1.05; N -2.28 4.89 1.21; O -1.19 5.82 1.31; N 3.14 6.33 1.22; O 4.47 5.76 1.43; N -1.90 10.38 1.20; O -1.69 8.92 1.47; N 3.39 10.38 0.80; O 3.74 9.14 1.51; N 7.45 2.51 2.22; O 8.11 2.42 3.16; N 0.83 8.26 1.68; O 1.05 8.43 2.80; N 6.76 7.71 1.83; O 7.08 7.35 2.87; N 0.59 0.33 1.30; O 0.67 0.18 2.52; N 1.01 2.90 1.86; O 1.35 2.58 2.92"}}, {"copies": 12, "per_nm²": 10.4, "mean_of_all_copies_eV": {"rev-vdW-DF2": -1.78, "r²SCAN+rVV10": -1.82, "optB88-vdW": -1.78, "RPBE": -1.06}, "in_rev-vdW-DF2": {"copies_by_their_bonds": {"N to 1 Ni": 5, "N to 1 Ni and 1 Si; O to 1 Si": 2, "N to 2 Si": 1, "N to 1 Ni and 2 Si; O to 1 Si": 1, "N to 2 Ni and 2 Si; O to 1 Si": 1, "N to 1 Ni and 1 Si": 1, "N to 2 Ni and 1 Si; O to 1 Si": 1}, "bonds_to_the_slab_Å": {"N–Ni": "1.73 to 2.09", "N–Si": "1.74 to 2.32", "O–Si": "1.68 to 1.69"}, "to_the_nearest_other_copy_Å": "2.15 to 2.92", "mean_bader_charge_e": -1.03, "work_function_eV": 5.72, "largest_move_of_a_slab_atom_Å": 0.94, "the_last_copy_is_bonded": "N to 2 Ni and 1 Si; O to 1 Si", "the_last_copy's_wavenumbers_cm-1": "254 317 423 627 680 823", "structure_Å": "N 0.80 7.90 1.68; O 1.08 7.75 2.79; N 7.02 2.90 2.18; O 6.38 3.27 3.07; N 9.66 2.42 1.68; O 9.00 2.33 2.78; N -1.97 10.39 1.21; O -1.67 8.93 1.44; N 5.07 2.37 0.24; O 4.07 3.02 1.10; N 0.57 0.40 1.26; O 0.72 0.26 2.48; N 3.18 6.24 1.19; O 4.53 5.70 1.38; N -2.31 5.12 1.06; O -1.22 6.03 1.26; N 6.73 7.76 1.80; O 7.07 7.40 2.84; N 1.09 2.97 1.82; O 1.38 2.64 2.89; N 6.82 0.21 2.05; O 7.46 -0.09 2.98; N 3.47 10.19 0.51; O 3.79 9.06 1.39"}}, {"copies": 16, "per_nm²": 13.9, "mean_of_all_copies_eV": {"rev-vdW-DF2": -1.47, "r²SCAN+rVV10": -1.43, "optB88-vdW": -1.46, "RPBE": -0.74}, "in_rev-vdW-DF2": {"copies_by_their_bonds": {"N to 2 Si": 8, "N to 1 Ni": 5, "N to 2 Ni and 1 Si": 3}, "bonds_to_the_slab_Å": {"N–Ni": "1.72 to 2.27", "N–Si": "1.78 to 1.94"}, "to_the_nearest_other_copy_Å": "1.99 to 2.75", "mean_bader_charge_e": -0.78, "work_function_eV": 6.17, "largest_move_of_a_slab_atom_Å": 0.76, "the_last_copy_is_bonded": "N to 1 Ni", "the_last_copy's_wavenumbers_cm-1": "158 188 292 403 455 1742", "structure_Å": "N 9.59 2.07 1.18; O 9.55 2.12 2.41; N 6.38 3.03 1.72; O 6.19 3.24 2.83; N 4.55 9.81 1.23; O 4.62 9.81 2.46; N 3.87 2.09 1.08; O 3.45 1.90 2.26; N 3.75 7.35 1.30; O 3.84 7.36 2.53; N -1.56 7.29 1.52; O -1.82 7.17 2.72; N -1.97 4.70 1.28; O -2.14 4.62 2.52; N 0.61 5.75 1.01; O 0.78 5.48 2.21; N 1.95 0.63 1.98; O 1.46 0.35 2.99; N 3.79 4.70 1.29; O 3.69 4.67 2.52; N -3.67 8.45 1.14; O -3.88 8.28 2.33; N 6.17 5.99 0.98; O 6.32 6.02 2.22; N 0.87 3.02 1.84; O 0.47 2.81 2.90; N 7.51 0.23 1.87; O 7.97 0.24 2.93; N -0.89 9.90 1.28; O -0.35 9.72 2.42; N 0.96 8.19 2.01; O 1.37 7.75 2.99"}}, {"copies": 17, "per_nm²": 14.7, "mean_of_all_copies_eV": {"rev-vdW-DF2": -1.37, "r²SCAN+rVV10": -1.32, "optB88-vdW": -1.35, "RPBE": -0.6}, "in_rev-vdW-DF2": {"copies_by_their_bonds": {"N to 2 Si": 6, "N to 1 Ni": 5, "N to 1 Ni and 1 Si": 3, "N to 1 Ni and 2 Si": 2, "N to 2 Ni and 1 Si": 1}, "bonds_to_the_slab_Å": {"N–Ni": "1.74 to 2.29", "N–Si": "1.82 to 1.94"}, "to_the_nearest_other_copy_Å": "2.08 to 2.65", "mean_bader_charge_e": -0.76, "work_function_eV": 6.31, "largest_move_of_a_slab_atom_Å": 0.85, "the_last_copy_is_bonded": "N to 1 Ni", "the_last_copy's_wavenumbers_cm-1": "191 251 285 398 592 1684", "structure_Å": "N -1.28 9.97 1.43; O -1.58 10.18 2.61; N -1.77 7.22 1.50; O -1.97 7.07 2.71; N 2.55 8.12 1.29; O 2.61 7.92 2.49; N 0.64 5.89 1.06; O 0.81 5.79 2.28; N 7.42 0.26 1.82; O 7.18 0.21 2.95; N -3.80 8.39 1.33; O -3.94 8.27 2.52; N -1.84 4.66 1.27; O -2.01 4.58 2.50; N 4.01 2.23 1.20; O 3.78 2.26 2.41; N 6.47 2.78 1.80; O 6.14 2.72 2.90; N 4.74 9.98 1.31; O 4.61 10.04 2.54; N 4.85 7.33 1.27; O 4.95 7.35 2.52; N 3.56 4.79 1.31; O 3.39 4.66 2.54; N 1.73 0.65 1.93; O 1.22 0.56 2.96; N 6.34 5.40 1.23; O 6.53 5.50 2.43; N 0.75 3.08 1.79; O 0.38 2.98 2.87; N 9.54 2.11 1.18; O 9.35 2.11 2.40; N 0.10 8.43 1.67; O 0.20 8.31 2.82"}}], "denser_layers": "With 18 copies PET-MAD's relaxations left no such layer: two copies came within bonding distance (29 starts); a copy rose out of contact with the slab (2 starts); a copy broke up (1 start). DFT didn't try that count. Beyond 16 in the cell further copies are unbound against NO(g) in every method, so those rows are forced packings. A real layer may saturate well before that, or take up more by rebuilding the face further.", "lower_structures": ["In rev-vdW-DF2, with 16 in the cell, a start in which a copy broke up ended 3.68 eV a cell lower, so that layer is at best metastable.", "In rev-vdW-DF2, with 17 in the cell, a start in which a copy broke up ended 2.63 eV a cell lower, so that layer is at best metastable."], "whether_the_methods_agree_on_further_copies": {"margin_eV": 0.05, "on_each_member's_sign": {"agree": 5, "disagree": 0}, "on_each_pair's_order": {"agree": 8, "disagree": 2}}, "doubts": ["Some of these results are doubtful; see the notes after them."], "notes_on_the_results": {"doubts": ["With 10, 12, 17 in the cell, atoms of the slab move by up to 0.9 Å, which the listed structures don't show. So those energies include a lifting of atoms or a rebuilding of the face, which wasn't searched for itself. They can lie several eV a cell above the lowest, so no further copy's energy is listed between such a row and the next."]}, "run_times": ["a search for a fragment's layers with the learned potential PET-MAD (120 atoms): 3,471 s on 16 vCPUs (Intel Xeon).", "anneals by molecular dynamics, and relaxations with a learned potential, and not DFT, 9 runs (82 to 114 atoms): 84 to 129 s each on one shared H100.", "relaxations with a learned potential, and not DFT, 9 runs (82 to 114 atoms): 1 to 4 s each on one shared H100.", "rev-vdW-DF2 relaxation of a slab in our DFT code, 37 runs (80 to 114 atoms): 40 to 672 s each on 16 vCPUs (AMD EPYC, Intel Xeon).", "rev-vdW-DF2 single point on a slab in our DFT code, with a search for lower electronic states, 11 runs (80 to 114 atoms): 25 to 627 s each on 16 vCPUs (AMD EPYC, Intel Xeon).", "r²SCAN+rVV10 single point on a slab in our DFT code, with a search for lower electronic states, 10 runs (80 to 114 atoms): 94 to 274 s each on 16 vCPUs (AMD EPYC, Intel Xeon).", "optB88-vdW single point on a slab in our DFT code, with a search for lower electronic states, 10 runs (80 to 114 atoms): 39 to 346 s each on 16 vCPUs (AMD EPYC, Intel Xeon).", "RPBE single point on a slab in our DFT code, with a search for lower electronic states, 10 runs (80 to 114 atoms): 28 to 147 s each on 16 vCPUs (AMD EPYC, Intel Xeon).", "rev-vdW-DF2 force constants of an adsorbate by finite differences in our DFT code, 9 runs (82 to 114 atoms): 188 to 680 s each on 16 vCPUs (AMD EPYC, Intel Xeon)."]}